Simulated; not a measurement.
{"step": "CHC* + O* → C2* + OH*", "face": "Ru(10-15)", "about": "Part of a network of reactions for the thermal atomic layer deposition of Ru on itself. The slab was cut from the crystal at rev-vdW-DF2's lattice (a = 2.711, c = 4.276 Å), and is 7.2 Å thick, with its lowest 50% of atoms held. It has narrow (0001) terraces, between steps of both close-packed sorts. In rev-vdW-DF2's tests of this slab with Cl, CO and an adatom, a finer k-mesh than the energies' moved an energy of adsorption by up to 0.01 eV (0.6%), a wider cell (where the site was the same) by 0.01 eV (0.6%), and more held layers by 0.13 eV (7.0%), where the percentages are of those energies' mean size.", "method": "Plane-wave PAW DFT in our DFT code. rev-vdW-DF2 made the structures and vibrations, from starts that learned potentials proposed, and r²SCAN+rVV10, optB88-vdW and RPBE are single points on those structures. optB88-vdW is close kin to rev-vdW-DF2, so their agreement shows little, and RPBE has no dispersion, so it binds large fragments too weakly. A star marks what is adsorbed. Each fragment is alone in its cell on a clean face, where a film that grows is crowded and rough. Energies are electronic, with no zero-point energy unless they say so. The slab is Ru80, with its lowest 40 atoms held, in a cell of 1.35 nm² by 22.5 Å, with a dipole correction. Its k-mesh is 2×2 shifted for structures and 3×3 for energies, which are extrapolated from a Gaussian smearing of 0.2 eV. Each energy had a search for lower electronic states. rev-vdW-DF2's also tested for a magnet, and the other methods have spin only where it found one. Wavenumbers are with the slab held still, so by the reduced mass the stretch of a bond to one of its atoms is too low, by up to about half where that atom is much the lighter. Reactants and products are each at their lowest found, and apart, from runs that aren't among those timed here. Atoms count as bonded within 1.22 times the sum of their covalent radii plus 0.1 Å, and hollows of different stacking aren't told apart.", "search": "The learned potential PET-MAD began 18 scans and 40 guesses with the bonds half made, and refined the lowest, which it also tried at 24 other places. Another learned potential climbed from 32 copies of the lowest tops. DFT tried 3 of the lowest paths, and a lower one may exist. Moves between sites and conformers are taken to be faster than the step. One calculator jumped between all these structures, which is the likely cause of any warning on its trajectory's energy.", "known_errors": ["Against 15 barriers of small molecules on Ru, Rh, Ir and NiAl, derived from measurements (three are those of functionals that match molecular beams, one of them RPBE), the mean absolute error was 0.41 eV (46% of the mean size) in rev-vdW-DF2, 0.50 (55%) in r²SCAN+rVV10, 0.35 (39%) in optB88-vdW and 0.16 (18%) in RPBE. On average rev-vdW-DF2 put the 7 from the gas 0.56 eV (77%) too low, the 5 splittings on the surface 0.29 eV (31%) too low and the 3 recombinations 0.28 eV (22%) too high. In rev-vdW-DF2, 29 differences between them of over 0.2 eV (0.87 on average) were 58% off, and 86% had the right sign. So rev-vdW-DF2 missed our pass mark (0.2 eV and 25%, with differences under 50% off and 85% right in sign). RPBE met it. Trends between faces are barely tested. No measured case had a halogen, a precursor or a large ligand, or was on Mo or a silicide.", "A random 162 steps were searched again on PET-MAD alone, about three times as hard and from another seed. In rev-vdW-DF2 its top was over 0.1 eV lower (about 14% of a typical barrier) in 24, and that much higher in 11. Only 10 of the lower ones were converged saddles that lead to the products, and those were at most 0.5 eV lower.", "As a test of the program alone, VASP made r²SCAN+rVV10 single points on the same structures for 1099 steps of smaller fragments without spin. Its barriers differed from our DFT code's by a mean 0.004 eV (0.6% of their mean size), and by at most 0.03."], "outcome": "The top is a saddle that was converged on DFT's forces, with a negative curvature along its mode. DFT relaxations from its two sides gave the structures before and after it. Those could stop at 0.05 eV/Å, so either may be a shelf and no true minimum.", "top_above_the_reactants_eV": {"rev-vdW-DF2": 2.12, "r²SCAN+rVV10": 2.18, "optB88-vdW": 2.15, "RPBE": 2.31, "range": "0.19 eV, 9% of their mean size (0.06 eV without RPBE)"}, "reaction_energy_eV": {"rev-vdW-DF2": 0.38, "r²SCAN+rVV10": 0.33, "optB88-vdW": 0.41, "RPBE": 0.39, "range": "0.08 eV, 21% of their mean size (0.08 eV without RPBE)", "signs": "agree"}, "rates": {"about": "By transition-state theory, at kT/h over the highest in free energy of the top and the two sides, with no tunnelling, diffusion or count of equivalent paths. Where two fragments meet, a constant is per site, and is to be multiplied by both coverages. The adsorbate's atoms vibrate harmonically on a rigid slab, with imaginary modes and those under 50 cm⁻¹ raised to that, which understates the entropy of what is loosely bound.", "°C": [200, 300, 400], "forward": {"rev-vdW-DF2_zero_point_change_to_the_top_eV": -0.12, "rev-vdW-DF2_prefactor_over_the_top_at_300_°C_per_s": "6.0e+12", "log10_rate_constant_per_s": {"rev-vdW-DF2": [-8.5, -4.8, -2.1], "r²SCAN+rVV10": [-9.2, -5.4, -2.6], "optB88-vdW": [-8.9, -5.1, -2.4], "RPBE": [-10.6, -6.5, -3.6], "range": [2.1, 1.7, 1.5], "range_without_RPBE": [0.7, 0.6, 0.5]}}, "backward": {"rev-vdW-DF2_zero_point_change_to_the_top_eV": -0.13, "rev-vdW-DF2_prefactor_over_the_top_at_300_°C_per_s": "1.6e+12", "log10_rate_constant_per_s": {"rev-vdW-DF2": [-4.9, -1.9, 0.2], "r²SCAN+rVV10": [-6.2, -3.0, -0.8], "optB88-vdW": [-5.0, -2.0, 0.1], "RPBE": [-6.9, -3.5, -1.2], "range": [2.0, 1.6, 1.4], "range_without_RPBE": [1.3, 1.1, 1.0]}}}, "in_rev-vdW-DF2": {"apart": {"CHC*": "C to 3 Ru; C to 2 Ru", "O*": "O to 2 Ru", "C2*": "C to 3 Ru; C to 4 Ru", "OH*": "O to 2 Ru"}, "along_the_path": {"before": {"eV_against_the_top_on_the_structures_mesh": -1.9, "parting_C2–H3_Å": 1.1, "forming_H3–O4_Å": 5.54, "bonded": "C to 3 Ru; C to 2 Ru; O to 2 Ru"}, "top": {"eV_against_the_top_on_the_structures_mesh": 0.0, "parting_C2–H3_Å": 1.38, "forming_H3–O4_Å": 1.31, "bonded": "C to 3 Ru; C to 2 Ru; O to 2 Ru"}, "after": {"eV_against_the_top_on_the_structures_mesh": -1.24, "parting_C2–H3_Å": 3.41, "forming_H3–O4_Å": 0.98, "bonded": "C to 3 Ru; C to 4 Ru; O to 2 Ru"}}, "at_the_top": {"bonds_to_the_slab_Å": {"C1–Ru(s)": [2.03, 2.09, 2.12], "C2–Ru(s)": [2.01, 2.16], "O4–Ru(s)": [1.96, 2.08]}, "own_bonds_Å": {"C1–C2": 1.39, "C2–H3": 1.38}, "bader_charge_e": -1.45, "bader_charges_e": {"C1": -0.48, "C2": -0.48, "H3": 0.41, "O4": -0.9}, "work_function_eV": {"clean": 4.87, "with_it": 5.01}, "d_band_centre_of_the_bonded_atoms_when_clean_eV": -1.46, "largest_move_of_a_slab_atom_Å": 0.14, "wavenumbers_cm-1": "1649i 225 294 359 406 434 458 505 557 1099 1151 1255", "structure_Å": "C1 0.00 0.00 0.05; C2 0.73 1.08 0.53; H3 0.46 2.40 0.83; O4 0.44 3.70 0.61; Ru(s) 0.21 1.37 -1.55; Ru(s) 0.53 -1.37 -1.44; Ru(s) -1.89 -0.24 -0.64; Ru(s) 2.56 1.56 -0.15; Ru(s) -0.12 4.03 -1.36; Ru(s) 2.16 4.27 -0.14"}}, "run_times": ["a search for a fragment's poses with the learned potential PET-MAD (83 atoms): 253 s on 16 vCPUs (Intel Xeon).", "a search for a step's saddles with the learned potential PET-MAD (84 atoms): 1,014 s on 16 vCPUs (AMD EPYC).", "rev-vdW-DF2 search for a saddle and its ends in our DFT code, with the learned potential PET-MAD choosing the steps, 2 runs (84 atoms): 1,833 to 2,575 s each on 16 vCPUs (Intel Xeon).", "rev-vdW-DF2 relaxation of a slab in our DFT code (80 atoms): 45 s on 16 vCPUs (AMD EPYC).", "rev-vdW-DF2 single point on a slab in our DFT code, with a search for lower electronic states, 3 runs (80 to 84 atoms): 29 to 1,087 s each on 16 vCPUs (AMD EPYC, Intel Xeon).", "r²SCAN+rVV10 single point on a slab in our DFT code, with a search for lower electronic states, 2 runs (80 to 84 atoms): 156 to 219 s each on 16 vCPUs (AMD EPYC).", "optB88-vdW single point on a slab in our DFT code, with a search for lower electronic states, 2 runs (80 to 84 atoms): 54 to 119 s each on 16 vCPUs (AMD EPYC, Intel Xeon).", "RPBE single point on a slab in our DFT code, with a search for lower electronic states, 2 runs (80 to 84 atoms): 37 to 51 s each on 16 vCPUs (AMD EPYC).", "searches for saddles and their ends with a learned potential, and not DFT (84 atoms): 27 s on one shared H100.", "rev-vdW-DF2 force constants of an adsorbate by finite differences in our DFT code (84 atoms): 589 s on 16 vCPUs (AMD EPYC)."]}